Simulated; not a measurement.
{"formula": "Rb2BiPuSe4", "space_group": "P2/m", "property": "relaxed structure and formation energy", "method": {"name": "r²SCAN+rVV10", "program": "dft", "known_error": "On compounds of Pa to Cm in our tests, with or without rVV10, it missed over 50 measured formation enthalpies by 0.07 to 0.08 eV per atom and 147 volumes by 2.2% on average."}, "notes": ["A learned potential took the relaxation's first steps, and DFT finished it. No distortion of lower symmetry was looked for, except any that an order of spins or orbitals brings, so the crystal may be unstable against one.", "The values with spin–orbit coupling rest on a further run, with no atom moved and the spins started along c. All the others leave it out. With Pa to Cm we haven't tested the coupling's effect on the formation energy against measurement, and it can differ much between functionals and between programs.", "The hull is built from a list of measured and predicted phases of these elements, in the same method. Most of those were relaxed by a learned potential and then loosely by DFT, which in a few left the potential's cell as it was.", "In our tests the cohesive energies of Th to Cm missed by up to 1 eV per atom.", "Without spin–orbit coupling, which lowers free atoms of Tl, Pb, Bi and Po, the cohesive energy is too high.", "The density takes Pu's mass number as 244.", "A label such as Rb1 counts that element's sites, in the structure's order.", "The formation energy is relative to bcc Rb, rhombohedral Bi, distorted δ-Pu (not its usual form, antiferromagnetic in r²SCAN+rVV10, unlike the real metal) and trigonal Se.", "Our list of phases has no other structure of this formula, so none was compared.", "A partly filled 5f shell has several states in r²SCAN, and a calculation can end in one that is up to 0.1 eV per atom above the lowest, with another gap and another ranking of the magnetic orders.", "The moments on plutonium are the spins alone, without the orbital moment, which opposes the spin and is usually as large or larger. The real moments on plutonium, and their order, may be quite different, or they may vanish. With five 5f electrons plutonium's real moment is about 1 μB at most, and with six it is zero, so a larger spin here doesn't mean a larger real moment.", "Plutonium has no stable isotope, so this crystal is radioactive.", "Its two gaps alone don't show whether spin–orbit coupling has inverted the bands.", "With spin–orbit coupling a gap in r²SCAN+rVV10 is usually too narrow, unless the bands are inverted, so it needn't be nearer the real one than the gap without.", "r²SCAN+rVV10 can choose the wrong magnetic order, or give one to a crystal that really has none."], "caution": "Some of these results are doubtful; see the notes after them.", "structure": {"cell": {"a": 7.458, "b": 4.326, "c": 8.253, "beta": 107.56}, "sites": [["Rb", "1a", 0, 0, 0], ["Rb", "1e", 0.5, 0.5, 0], ["Bi", "1f", 0, 0.5, 0.5], ["Pu", "1g", 0.5, 0, 0.5], ["Se", "2m", 0.2367, 0, 0.7031], ["Se", "2n", 0.269, 0.5, 0.2987]], "relaxed_in": "r²SCAN+rVV10", "before_relaxation": {"source": "a calculated one from the Alexandria database", "space_group": "P2/m", "cell": {"a": 7.556, "b": 4.345, "c": 8.361, "beta": 107.44}, "sites": [["Rb", "1a", 0, 0, 0], ["Rb", "1e", 0.5, 0.5, 0], ["Bi", "1f", 0, 0.5, 0.5], ["Pu", "1g", 0.5, 0, 0.5], ["Se", "2m", 0.2373, 0, 0.7009], ["Se", "2n", 0.2733, 0.5, 0.3035]]}}, "values": {"formation_energy_eV_per_atom": -1.372, "energy_above_hull_meV_per_atom": 0, "cohesive_energy_eV_per_atom": 3.71, "band_gap_eV": 0.81, "gap_is_direct": false, "least_direct_gap_eV": 0.87, "density_g_per_cm3": 6.15, "volume_Å3_per_atom": 31.73, "magnetic_order": "antiferromagnetic", "kind_of_order_is_decided_in_this_method": false, "net_moment_μB_per_formula_unit": 0.0, "formation_energy_with_spin_orbit_eV_per_atom": -1.322, "band_gap_with_spin_orbit_eV": 0.46, "dimensions_of_bonding": 3, "is_polar": false, "nearest_neighbours_Å": {"Pu–Se": 2.94, "Bi–Se": 2.97, "Rb–Se": 3.41}, "neighbours": {"Rb1": "6 Se (2 at 3.42 and 4 at 3.43 Å) [RbSe₆ octahedron, angles 78 to 102°]", "Rb2": "6 Se at 3.41 Å [RbSe₆ octahedron, angles 78 to 102°]", "Bi": "6 Se at 2.97 Å [BiSe₆ octahedron, angles 86 to 94°]", "Pu": "6 Se (2 at 2.94 and 4 at 2.95 Å) [PuSe₆ octahedron, angles 86 to 94°]", "Se1": "1 Pu at 2.94 Å, 2 Bi at 2.97 Å and 3 Rb (2 at 3.41 and 1 at 3.42 Å)", "Se2": "2 Pu at 2.95 Å, 1 Bi at 2.97 Å and 3 Rb (1 at 3.41 and 2 at 3.43 Å)"}, "lowest_mixture_of_other_formulas": [{"formula": "RbBiSe2", "space_group": "R-3m", "share_of_atoms": 0.5, "formation_energy_eV_per_atom": -0.917, "structure_is_by_analogy": true}, {"formula": "RbPuSe2", "space_group": "R-3m", "share_of_atoms": 0.5, "formation_energy_eV_per_atom": -1.82, "structure_is_by_analogy": true}], "energy_above_that_mixture_meV_per_atom": -4}, "notes_on_the_results": {"notes": ["Through its 6 Se, Bi shares edges with 2 Bi and 4 Pu. Through its 6 Se, Pu shares edges with 4 Bi and 2 Pu. That count leaves out Rb.", "The magnetic order is undecided, since the lowest states are too close to rank with confidence.", "The gap depends on the order: in r²SCAN+rVV10 and on the same k-points, another state, with a net moment of 5.0 μB per formula unit, has a gap that is 0.07 eV narrower.", "Its gap is called direct or indirect in the zone of the magnetic cell, which is twice as large as the crystal's primitive cell and folds its bands. r²SCAN puts the filled 5f levels of plutonium too high and the empty ones too low, so the real gap may be much wider than r²SCAN's."]}, "run_times": {"relaxation_and_ground_state": ["The learned potential PET-OMat, first guess at the structure, which DFT may not use (8 atoms): 11 s on 4 vCPUs (AMD EPYC).", "r²SCAN+rVV10 single point, 9 runs (8 atoms, spin-polarised): from 73 s (50 k-points, light settings) to 3.2 min (64 k-points, light settings) on 4 vCPUs (Intel Xeon), summing to 15 min.", "r²SCAN+rVV10 single point, 15 runs (spin-polarised): from 34 s (16 atoms, 25 k-points, light settings) to 3.4 min (32 atoms, 18 k-points, light settings) on 16 vCPUs, summing to 20 min.", "r²SCAN+rVV10 relaxation (8 atoms, 72 k-points, spin-polarised, 6 steps): 2.6 min on 16 vCPUs (Intel Xeon).", "r²SCAN+rVV10 single point with band energies, 3 runs (16 atoms, spin-polarised): from 75 s (24 k-points, bands at 12 k-points) to 7.9 min (80 k-points, bands at 109 k-points) on 16 vCPUs (Intel Xeon), summing to 13 min.", "r²SCAN+rVV10+SOC single point with band energies, 2 runs (16 atoms, 24 k-points): 3.7 min (bands at 12 k-points) and 73 min (with a search for the band edges over many further k-points) on 16 vCPUs.", "Together these used 31 vCPU-hours."]}}